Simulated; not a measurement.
{"formula": "Ca2(AsO4)Cl", "space_group": "Pbcm", "property": "band gap under pressure", "method": {"name": "r²SCAN, from cells of slightly less and more volume with the shape and atoms relaxed, at 0 K", "program": "dft", "known_error": "In our tests of r²SCAN on nine mostly stiff crystals without moments, the gap's dE/d ln V was on average 1.0 eV from the measured one and its dE/dP 7 meV per GPa, though a soft crystal's error per GPa can be many times that."}, "notes": ["The remaining notes are on the crystal's structure and ground state.", "The gap in r²SCAN is typically 20 to 30% too narrow, by our tests."], "structure": {"cell": {"a": 6.304, "b": 7.102, "c": 11.028}, "sites": [["Ca", "4c", 0.1238, 0.25, 0], ["Ca", "4d", 0.3606, 0.5241, 0.25], ["As", "4c", 0.6275, 0.25, 0], ["O", "8e", 0.2101, 0.5667, 0.0281], ["O", "8e", 0.4676, 0.2361, 0.6231], ["Cl", "4d", 0.009, 0.8036, 0.25]], "relaxed_in": "r²SCAN", "starting_structure": "a measured one from the Crystallography Open Database"}, "values": {"gap_slope_with_pressure_meV_per_GPa": 41.1, "gap_slope_with_log_volume_eV": -2.58, "least_direct_gap_slope_with_log_volume_eV": -3.17, "hydrostatic_bulk_modulus_GPa": 62.7}, "ground_state": {"method": "r²SCAN", "program": "dft", "energy_above_hull_meV_per_atom": 0, "band_gap_eV": 4.86, "magnetic_order": "none"}, "notes_on_the_results": {"notes": ["With 2% less and more volume (steps of 0.02 in ln V), and the shape and atoms relaxed, the pressure changes by +1.30 and −1.20 GPa, which is a bulk modulus of 62.7 GPa. Each 1% of volume changes a by 0.47%, b by 0.20% and c by 0.33%.", "The r²SCAN gap changes by +55 meV when squeezed and by −48 meV when stretched, so dE/d ln V is −2.58 eV and dE/dP is 41.1 meV per GPa.", "The least direct gap changes by +68 meV when squeezed and by −59 meV when stretched, so its dE/d ln V is −3.17 eV and its dE/dP is 50.6 meV per GPa."]}, "run_times": {"this_property": ["r²SCAN relaxation in a fixed cell, 6 runs (32 atoms, 72 k-points): from 19 s (1 step) to 43 s (5 steps) on 16 vCPUs (AMD EPYC), summing to 3.1 min.", "r²SCAN single point with band energies, 3 runs (32 atoms, bands at 34 k-points): from 16 s to 17 s (both of those: 24 k-points) on 16 vCPUs (AMD EPYC), summing to 49 s.", "Together these used 62 vCPU-minutes."]}}